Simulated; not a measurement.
{"formula": "Cs2LiMnBr5", "space_group": "Cmc2_1", "property": "altermagnetism and spin splitting", "method": {"name": "r²SCAN+U+rVV10 (U = 1.7 eV on Mn)", "program": "dft", "known_error": "Its classing of a given order agreed with a second analysis for all 137 antiferromagnets in our tests, so it is as sure as the calculated order and structure."}, "notes": ["The remaining notes are on the crystal's structure and ground state.", "In our tests on five chlorides and bromides, the gap in r²SCAN with a U was up to 1.5 eV too narrow.", "r²SCAN+U+rVV10 can choose the wrong magnetic order, or give one to a crystal that really has none."], "values": {"is_altermagnet": false, "largest_spin_moment_within_a_sphere_μB": 4.52, "best_other_order_less_best_altermagnet_meV_per_magnetic_atom": -1.5}, "structure": {"cell": {"a": 4.26, "b": 20.434, "c": 14.117}, "sites": [["Cs", "4a", 0, 0.1116, 0], ["Cs", "4a", 0, 0.1311, 0.3846], ["Li", "4a", 0, 0.4275, 0.241], ["Mn", "4a", 0, 0.2087, 0.6708], ["Br", "4a", 0, 0.078, 0.6448], ["Br", "4a", 0, 0.2835, 0.0463], ["Br", "4a", 0, 0.3075, 0.3036], ["Br", "4a", 0, 0.3343, 0.6899], ["Br", "4a", 0, 0.4963, 0.3807]], "relaxed_in": "r²SCAN+U+rVV10 (U = 1.7 eV on Mn)", "starting_structure": "a calculated one from the Alexandria database"}, "ground_state": {"method": "r²SCAN+U+rVV10", "program": "dft", "energy_above_hull_meV_per_atom": 50, "magnetic_order": "antiferromagnetic"}, "notes_on_the_results": {"notes": ["In the calculated order, spins are opposed in all of the Mn–Mn pairs at 4.26 Å. The real crystal's pattern can be another.", "It isn't an altermagnet, since a translation takes one spin's atoms to the other's, which makes the two spins' bands the same at every k-point. Of the orders that were searched, the best altermagnet lies 1.5 meV per Mn higher. That compares the best order of each sort on the structure and k-points of the search's rougher runs, and so leaves out what each gains by relaxing."]}}